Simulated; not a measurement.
{"formula": "Ni6Pd5Pt", "space_group": "Immm", "property": "orbital make-up of the electronic states", "method": {"name": "r²SCAN, with Löwdin's projections of the states", "program": "our DFT code", "known_error": "In our tests on 61 crystals, our DFT code and VASP agreed within 0.05 eV on a centre and 1 point on a share nine times in ten, but another choice of orbitals often changes a share by 10 to 60% of itself, and typically moves a centre by 0.1 eV, or by 0.3 for an early metal's d and 0.7 for a metal's p."}, "notes": ["Our DFT code projects the states on free atoms' orbitals, made orthogonal by Löwdin's method, and our own script averages over energy, so counts and shares are approximate.", "A shell's centre is the mean energy of the middle 80% of its filled states, over all its element's atoms, and its marks are the means around their 10% and 90% points. Its count includes its share of the bonds, so a formally empty shell has one too.", "Energies are from the Fermi level, and states are counted down to −12 eV. A shell may have gaps between its marks, so its centre is a mean and needn't be a level. Weight in a distant band can pull a mark far out, and the centre too.", "Densities of states are of both spins, and are converged to about 5%, except beside narrow peaks and in dips. Those at the Fermi level are averaged over about 0.1 eV, so beside a steep edge they take in its tail.", "The rest of the states lies in shells that aren't named, such as most elements' outer s, or in no orbital, as between the atoms. Most metals' empty p shells aren't projected on, so their neighbours' counts and shares take in part of that weight.", "These states are calculated without spin–orbit coupling, which would split Pt 5d.", "The remaining notes are on the crystal's structure and ground state.", "r²SCAN can give a metal moments that are too large, or that the real one lacks, and can choose the wrong order."], "structure": {"cell": {"a": 3.81, "b": 7.136, "c": 11.423}, "sites": [["Ni", "4g", 0, 0.251, 0], ["Ni", "8l", 0, 0.2495, 0.3339], ["Pd", "2b", 0, 0.5, 0.5], ["Pd", "4i", 0, 0, 0.166], ["Pd", "4j", 0.5, 0, 0.3325], ["Pt", "2c", 0.5, 0.5, 0]], "relaxed_in": "r²SCAN", "starting_structure": "a calculated one from the Alexandria database"}, "values": {"filled_shells": {"Ni 3d": {"electrons_per_atom": 8.7, "centre_eV": -2.0, "lower_mark_eV": -4.2, "upper_mark_eV": -0.6}, "Pd 4d": {"electrons_per_atom": 9.3, "centre_eV": -3.31, "lower_mark_eV": -5.3, "upper_mark_eV": -1.1}, "Pt 5d": {"electrons_per_atom": 9.0, "centre_eV": -3.67, "lower_mark_eV": -5.7, "upper_mark_eV": -1.0}}, "states_at_the_fermi_level_per_eV_per_atom": 1.23, "mean_states_per_eV_per_atom_in_ranges_from_the_fermi_level": {"−1.5 to 0 eV": 1.76, "−0.3 to 0 eV": 1.11, "0 to 0.3 eV": 1.29, "0 to 1.5 eV": 0.61}, "shares_at_the_fermi_level_percent": {"Ni 3d": 67, "Pd 4d": 21, "Pt 5d": 4, "the rest": 8}, "states_at_the_fermi_level_per_eV_per_atom_of_its_element": {"Ni 3d": 1.65, "Pd 4d": 0.61, "Pt 5d": 0.6}}, "ground_state": {"method": "r²SCAN", "program": "our DFT code", "energy_above_hull_meV_per_atom": 48, "magnetic_order": "ferromagnetic"}, "notes_on_the_results": {"notes": ["Within 1.5 eV of the Fermi level the density of states, per eV and atom and averaged over about 0.1 eV, is highest (2.69) at −1.30 eV. Within 1.5 eV of the Fermi level it is lowest (0.23) at the upper end of that range."]}, "run_times": {"this_property": ["Our DFT code, r²SCAN single point with density of states (12 atoms, 11×11×11 k-mesh, 20×20×20 k-mesh for the density of states, spin-polarised): 8.5 min on 16 vCPUs (Intel Xeon)."]}}